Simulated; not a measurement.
{"formula": "HgCl", "space_group": "I4/mmm", "property": "the gap, split-off energies, and Rashba and valley splittings of an insulator", "method": {"name": "a study of the band edges with spin–orbit coupling, starting from the crystal as relaxed in r²SCAN+rVV10", "program": "dft", "settings": {"functional": "r2SCAN"}, "run_in": "r²SCAN with spin–orbit coupling", "as_run": ["The DFT code calculated the crystal again in r²SCAN with spin–orbit coupling, self-consistently and with no atom moved."], "in_general": "The DFT code finds the band edges self-consistently with spin–orbit coupling, on the ground state's structure. A Rashba or other linear coefficient is half the slope at which the spins' branches part, from where time reversal joins them. In r²SCAN, split-off energies lie typically 5% under the measurements in Carrier and Wei (arXiv:cond-mat/0403409). One giant Rashba splitting matches Sakano's photoemission (arXiv:1205.3005). The gaps are too narrow. The DFT code gives the levels and spins. Our own scripts take their differences and slopes, and take the crystal field out of a split-off energy by Hopfield's model."}, "notes": ["The DFT code calculated the crystal again in r²SCAN with spin–orbit coupling, self-consistently and with no atom moved.", "The crystal has an inversion, which with time reversal keeps every level twofold, so no band's spins are split."], "structure": {"cell": {"a": 4.411, "c": 11.014}, "sites": [["Hg", "4e", 0, 0, 0.1161], ["Cl", "4e", 0, 0, 0.3389]], "relaxed_in": "r²SCAN+rVV10", "starting_structure": "a measured one from the Crystallography Open Database"}, "values": {"band_gap_with_spin–orbit_coupling_in_r²SCAN_in_eV": 2.69, "split-off_energy_of_the_valence_edge_in_r²SCAN_in_eV": null, "spin_splitting_at_the_valence_edge_in_r²SCAN_in_meV": 0, "linear_coefficient_of_the_valence_edge's_spin_splitting_in_r²SCAN_in_eV_Å": 0, "share_of_Rashba's_pattern_in_the_valence_edge's_spins_in_r²SCAN_in_%": 0, "share_of_the_valence_edge's_spins_on_one_axis_in_r²SCAN_in_%": null, "overall_share_of_the_valence_edge's_spins_on_one_axis_in_r²SCAN_in_%": null, "split-off_energy_of_the_conduction_edge_in_r²SCAN_in_eV": null, "spin_splitting_at_the_conduction_edge_in_r²SCAN_in_meV": 0, "linear_coefficient_of_the_conduction_edge's_spin_splitting_in_r²SCAN_in_eV_Å": 0, "share_of_Rashba's_pattern_in_the_conduction_edge's_spins_in_r²SCAN_in_%": 0, "share_of_the_conduction_edge's_spins_on_one_axis_in_r²SCAN_in_%": null, "overall_share_of_the_conduction_edge's_spins_on_one_axis_in_r²SCAN_in_%": null, "valley_splitting_of_the_valence_edge_in_r²SCAN_in_meV": 0}, "notes_on_the_results": {"notes": ["Band gap with the coupling: 2.69 eV, indirect, from the zone-boundary point k = (0.5, 0, 0.5) to a point near k = (0, 0, 0.67), against 2.69 eV without it. Here k is in the reciprocal axes of the conventional cell.", "Without the coupling, neither edge is a threefold level that lies clear of the other bands, so no split-off energy is given."]}, "run_times": {"this_calculation": ["r²SCAN single point, 2 runs (4 atoms): 3 s (75 k-points) and 11 s (400 k-points) on 4 vCPUs (Intel Xeon).", "r²SCAN single point with band energies, 3 runs (4 atoms, 75 k-points): from 5 s (bands at 10 k-points) to 18 s (bands at 62 k-points) on 4 vCPUs (Intel Xeon), summing to 31 s.", "r²SCAN+SOC single point with band energies (4 atoms, 75 k-points, with a search for the band edges over many further k-points): 15 s on 16 vCPUs (Intel Xeon).", "Together these used 7.0 vCPU-minutes."]}}